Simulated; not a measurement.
{"formula": "MgZrPt2Bi2", "space_group": "I-42d", "property": "band gap", "method": {"name": "HSE06, without phonons or spin–orbit coupling, but for the values that name the coupling", "program": "dft", "known_error": "In our tests HSE06 closed several narrow gaps, of up to 0.3 eV, and an optical one of 0.75 eV. A zero can also be false where the real crystal has a lower symmetry."}, "caution": "The crystal's structure or ground state is in some doubt; see the notes after the results.", "values": {"band_gap_eV": 0.0, "band_gap_with_spin_orbit_eV": 0.0}, "structure": {"cell": {"a": 6.49, "c": 13.005}, "sites": [["Mg", "4a", 0, 0, 0], ["Zr", "4b", 0, 0, 0.5], ["Pt", "8d", 0.2659, 0.25, 0.125], ["Bi", "8c", 0, 0, 0.2433]], "relaxed_in": "r²SCAN", "starting_structure": "a calculated one from the Open Quantum Materials Database"}, "ground_state": {"method": "r²SCAN", "program": "dft", "energy_above_hull_meV_per_atom": 0, "band_gap_eV": 0.0, "band_gap_with_spin_orbit_eV": 0.0, "magnetic_order": "none"}, "notes_on_the_results": {"notes": ["The bands touch, cross or nearly do, so any gap is under 0.05 eV.", "The band edges aren't followed once the gap has closed, so how far the bands overlap or have crossed is unknown.", "When HSE06 is made self-consistent with spin–orbit coupling, any gap is still under 0.05 eV.", "The remaining notes are on the crystal's structure and ground state.", "The ground state's bands, in r²SCAN, touch or overlap only slightly, and that functional can close a real gap."]}, "run_times": {"this_property": ["HSE06 single point with band energies (12 atoms, 75 k-points, bands at 5 k-points): 83 s on 16 vCPUs (AMD EPYC).", "HSE06+SOC single point with band energies (12 atoms, 75 k-points, bands at 3 k-points): 7.2 min on 32 vCPUs (AMD EPYC).", "Together these used 4.2 vCPU-hours."]}}